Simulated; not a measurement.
{"formula": "Y2CoCrO6", "space_group": "P2_1/c", "property": "surface energy and band edges", "of": {"face": "(1 1 -3)", "termination": "3 O, with O at 0.13 Å beneath it as cut"}, "method": {"name": "r²SCAN+U (U = 2.3 eV on Co and 1 eV on Cr) on a slab, with HSE06 for the band edges that are marked so", "program": "dft", "known_error": "Magnets with a gap are untested, and on ten faces of other crystals ionisation energies were on average 0.8 eV too low in r²SCAN and 0.4 eV off in HSE06, and up to 1.7 and 1.1 too low. No slab in those tests had a U."}, "notes": ["The slab was started in the crystal's magnetic order, and no other was tried at the face.", "The band edges are the crystal's own, and leave out the face's states in the gap.", "The moments are sizes, for each element's outermost atoms, however deep those lie. Each is within a sphere whose radius is about 0.4 of its atom's shortest bond, so a change in that bond at the face changes the value by that alone.", "The cut breaks 14.9 Y–O (2.27 to 2.62 Å), 5.0 Co–O (1.94 to 1.96 Å) and 5.0 Cr–O (1.97 Å) bonds per nm², for the two new faces together.", "With a U, the d or f electrons at a face may have several states, and no other was sought.", "The slab is bare and stoichiometric. A learned potential (PET-OMat) chose its cut and starting positions, from which r²SCAN+U relaxed it, with its middle held. A reconstruction may have been missed.", "The remaining notes are on the crystal's structure and ground state.", "In our tests on oxides, the gap in r²SCAN with a U missed measured ones by 0.5 eV on average, and was about as often too wide as too narrow.", "r²SCAN+U can choose the wrong magnetic order, or give one to a crystal that really has none."], "caution": "Some of these results are doubtful; see the notes after them.", "values": {"surface_energy_J_per_m2": 1.67, "ionisation_energy_eV": 5.95, "electron_affinity_eV": 4.08, "ionisation_energy_hse06_eV": 6.81, "electron_affinity_hse06_eV": 3.55, "gap_at_face_eV": 1.39, "filled_surface_states_above_valence_top_eV": 0.29, "empty_surface_states_below_conduction_bottom_eV": 0.2, "tensile_surface_stress_averaged_over_directions_N_per_m": 1.7, "outer_atoms_move_out_from_slab_middle_A": {"O": -0.15}, "moment_within_spheres_of_topmost_atoms_μB": {"Cr": 2.29}, "their_moment_within_spheres_in_the_crystal_μB": {"Cr": 2.39}}, "structure": {"cell": {"a": 5.2, "b": 5.484, "c": 9.079, "beta": 124.72}, "sites": [["Y", "4e", 0.2317, 0.0681, 0.7497], ["Co", "2a", 0, 0, 0], ["Cr", "2d", 0.5, 0, 0.5], ["O", "4e", 0.1398, 0.2013, 0.4478], ["O", "4e", 0.2509, 0.6965, 0.4485], ["O", "4e", 0.3482, 0.0315, 0.2466]], "relaxed_in": "r²SCAN+U (U = 2.3 eV on Co and 1 eV on Cr)", "starting_structure": "a guess, made by putting other elements into another crystal's structure, and relaxing or resizing it with learned potentials", "slab": {"atoms": 120, "thickness_A": 15.9, "surface_cell": {"a": 7.56, "b": 10.63, "gamma": 87.9}}}, "ground_state": {"method": "r²SCAN+U", "program": "dft", "energy_above_hull_meV_per_atom": 6, "magnetic_order": "ferromagnetic"}, "notes_on_the_results": {"notes": ["The band edges in HSE06 rest on its gap for the crystal, of 3.26 eV. If this gap lies between the filled and the empty d levels of Co, HSE06 may overstate it, since in pyrite it sets such levels over 1 eV farther apart than GW does (Zhang and Jiang, 2021, Front. Chem. 9, 747972).", "Another cut of this face, which the learned potential puts about as low or lower, wasn't calculated to the end or failed a check."]}, "run_times": {"this_property": ["The learned potential PET-OMat, first guess at the structure, which DFT may not use (20 atoms): 11 s on 4 vCPUs (AMD EPYC).", "The learned potential PET-OMat, screening and relaxations of candidate slabs, 4 runs: from 70 s (at most 96 atoms, 1 face) to 5.6 min (at most 96 atoms, 14 faces) on 16 vCPUs (AMD EPYC), summing to 11 min.", "r²SCAN+U relaxation in a fixed cell, 6 runs (spin-polarised, cell with vacuum): from 84 s (40 atoms, 12 k-points, 6 steps) to 5.0 min (80 atoms, 6 k-points, 9 steps) on 16 vCPUs (AMD EPYC), summing to 17 min.", "r²SCAN+U single point, 15 runs (spin-polarised): from 16 s (20 atoms, 4×4×4 k-mesh) to 12 min (60 atoms, 110 k-points, cell with vacuum) on 16 vCPUs, summing to 41 min.", "r²SCAN+U single point, 2 runs (20 atoms, 60 k-points, spin-polarised): 36 to 45 s each on 4 vCPUs (AMD EPYC).", "r²SCAN+U single point with band energies, 2 runs (spin-polarised, cell with vacuum): 3.5 min (60 atoms, 12 k-points, bands at 29 k-points) and 5.0 min (120 atoms, 6 k-points, bands at 17 k-points) on 16 vCPUs (AMD EPYC).", "r²SCAN+U single point with band energies (20 atoms, 36 k-points, bands at 1 k-point, spin-polarised): 27 s on 4 vCPUs (AMD EPYC).", "HSE06 single point with band energies (20 atoms, 36 k-points, bands at 6 k-points, spin-polarised): 60 s on 16 vCPUs (AMD EPYC).", "HSE06 single point, 2 runs (spin-polarised, cell with vacuum): 4.3 min (40 atoms, 6 k-points) and 13 min (80 atoms, 4 k-points) on 16 vCPUs (Intel Xeon).", "Together these used 26 vCPU-hours.", "These runs were for 5 cuts of its faces together."]}}